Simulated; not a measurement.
{"formula": "Ca4MgSi2N6", "space_group": "Fddd", "property": "point defect", "of": {"defect": "Al on Si's site"}, "method": {"name": "r²SCAN supercell at one k-point, searched from several starting structures in PBEsol, corrected for its size, and set against HSE06's band edges", "program": "VASP 6.6.1, with our DFT code for the band edges and the permittivity, and pydefect 0.10.1 for the correction", "known_error": "Twenty-four acceptors' levels were 0.26 eV from measured ones on average, and mostly too deep, and localised holes were up to 0.8 eV too deep; formation energies were 0.5 eV off for Schottky and Frenkel pairs, nearly all in halides, and a like calculation of neutral oxygen vacancies was 0.8 eV off."}, "notes": ["Charges from +1 to −1 were calculated, in a supercell of 78 atoms whose images lie 9.6 Å apart. There, at one mean-value k-point, away from Γ, VASP relaxed eight defect structures with PBEsol, and then, with r²SCAN, the best at each charge that the defect held. A relaxation stops, often at its first step in the second functional, once it is predicted to gain under 4 meV more in the first or 8 meV in the second, and that gain is counted. One that runs out of steps may have up to 50 meV left. The size correction (after Kumagai and Oba) uses a static permittivity of 13 to 35 by axis.", "The remaining notes are on the crystal's structure and ground state.", "The gap in r²SCAN is typically 20 to 30% too narrow, by our tests."], "caution": "Some of these results are doubtful; see the notes after them.", "values": {"host_band_gap_eV": 3.65, "stable_charges": [0, -1], "further_charges_may_be_stable": true, "transition_levels": [{"charges": "0/-1", "above_valence_band_eV": 0.56, "below_conduction_band_eV": 3.09, "kind": "hole localised at the defect"}], "formation_energy_with_fermi_level_at_valence_band_top_eV": {"0": 1.61, "-1": 2.17}, "formation_energy_with_fermi_level_in_mid_gap_eV": 0.34, "growth_for_these_energies": {"favours_the_defect": "most", "chemical_potentials_from_elements_at_0_K_eV": {"Al": -2.33, "Si": -2.83}, "in_equilibrium_with": ["N₂ gas at 1000 K and 1 bar", "solid Ca₅Si₂N₆ from the Materials Project", "solid CaMg₃SiN₄ from the Materials Project", "solid Ca₅Al₂Si₂N₈ from the Materials Project"]}, "unpaired_electrons": {"0": 1, "-1": 0}}, "structure": {"origin_choice": 2, "cell": {"a": 7.559, "b": 9.624, "c": 19.273}, "sites": [["Ca", "16g", 0.125, 0.125, 0.2876], ["Ca", "16g", 0.125, 0.125, 0.4729], ["Mg", "8a", 0.125, 0.125, 0.125], ["Si", "16e", 0.4682, 0.125, 0.125], ["N", "16f", 0.125, 0.4852, 0.125], ["N", "32h", 0.0884, 0.371, 0.4481]], "relaxed_in": "r²SCAN", "starting_structure": "a guess, made by putting other elements into another crystal's structure, and relaxing or resizing it with learned potentials"}, "ground_state": {"method": "r²SCAN", "program": "our DFT code", "energy_above_hull_meV_per_atom": 0, "magnetic_order": "none"}, "notes_on_the_results": {"notes": ["Aligned by the mean electrostatic potential, HSE06's valence-band top lies 0.52 eV below r²SCAN's, and its conduction-band bottom 0.07 eV above r²SCAN's, whose gap is 3.05 eV with the supercell's settings. Unless it is said below, a deep level stays put while those edges move, so its depth changes by that edge's shift.", "At the level (0/−1) the hole is localised on a single N (one with 1 Al, 4 Ca and 1 Si neighbours). Its energy is taken from the orbital that it empties, in the distorted cell with that orbital filled, since r²SCAN would spread it out, and moves with the valence-band top from r²SCAN to HSE06. In our tests holes that spread this far over their neighbours came out 0.2 to 0.3 eV too deep in a cell of the usual size. It isn't known whether the defect can turn positive, since no starting structure put a second hole into the first one's distortion.", "At a charge of −1, it has 4 N at 1.82 to 1.92 Å, where Si had 4 N at 1.72 to 1.79 Å. At a charge of 0 the defect has the localised hole. 38% of its orbital is on one N, with 33% in all on three more N nearby. The first N's bond to Si, of 1.79 Å, hardly changes, its bond to Al, of 1.92 Å, hardly changes, and its 4 bonds to Ca, of 2.61 to 2.96 Å, lengthen by between 0.03 and 0.13 Å.", "The following capture's numbers are only for information, and aren't settled, since the carrier is loosely trapped, and in GaN such a one's emission came out 0.8 eV too low. At a charge of 0 the defect can capture an electron from the conduction-band bottom, which frees 3.09 eV. The atoms then move, by 1.5 amu^½ Å in mass-weighted distance, and give 0.56 eV to phonons, so the emission peaks at 2.53 eV. Of that relaxation, 0.29 eV is the correction for the cell's size, mostly for the ions' polarisation beyond it. The motion and its forces are only those within the cell. By the forces that set off that motion, the phonons' mean energy is 61 meV, and so the Huang–Rhys factor is 9.1. That makes the band 0.44 eV wide at half its height in the cold, and 0.48 eV at 300 K. The two states' parabolas cross 2.9 eV up, which is the classical barrier to capture without light. Any error in HSE06's gap passes into these energies.", "By this method a hole also traps itself in the perfect crystal, by perhaps 0.16 eV, so no more than the rest of its depth binds it to the defect.", "N₂ is taken as no richer than at 1000 K and 1 bar, and all else is at 0 K. With the Fermi level less than 1.48 eV below the conduction-band bottom its energy is below zero, so it would form until it had pushed the Fermi level back.", "Only the nearest neighbours are listed, so longer bonds may be left out. HSE06 often makes so wide a gap too narrow, by a few tenths of an eV or, in the widest, by over 2 eV, so levels may lie further from one edge or both than is given, and one just inside the true gap may be missed. The edges' error also passes into the formation energies of charged states, and of those with a shallow or localised carrier."]}, "run_times": {"this_property": ["Our DFT code, r²SCAN single point (26 atoms, 32 k-points): 11 s on 4 vCPUs (AMD EPYC).", "Our DFT code, HSE06 single point with band energies (26 atoms, 3×3×3 k-mesh, bands at 4 k-points): 97 s on 16 vCPUs (AMD EPYC).", "Our DFT code, r²SCAN single point with band energies (26 atoms, 63 k-points, bands at 4 k-points): 18 s on 4 vCPUs (AMD EPYC).", "Our DFT code, r²SCAN DFPT Γ-point phonons, permittivity and Born charges with their ground state (26 atoms, 32 k-points, further k-points of its own for the field's response): 43 s on 16 vCPUs (AMD EPYC).", "pydefect, finite-size charge corrections, 11 runs: 2 to 6 s each on 4 vCPUs (AMD EPYC), summing to 37 s.", "Its runs, timed or not, include those on the perfect crystal, and any on an element, but not those behind its hull of competing phases."]}}